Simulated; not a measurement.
{"formula": "LiCaYBr6", "space_group": "P-31c", "property": "relaxed structure and formation energy", "method": {"name": "r²SCAN+rVV10", "program": "dft"}, "notes": ["A learned potential took the relaxation's first steps, and DFT finished it. No distortion of lower symmetry was looked for, except any that an order of spins or orbitals brings, so the crystal may be unstable against one.", "The hull is built from a list of measured and predicted phases of these elements, in the same method. Most of those were relaxed by a learned potential and then loosely by DFT, which in a few left the potential's cell as it was.", "In our tests the cohesive energies of 22 transition metals missed by 0.4 eV per atom on average, and a compound carries its elements' errors in proportion.", "The formation energy is relative to bcc Li, fcc Ca, hcp Y (ferromagnetic in r²SCAN+rVV10, unlike the real metal; the moments lower that metal by about 40 meV per Y atom) and solid Br₂.", "Our list of phases has no other structure of this formula, so none was compared.", "The gap of a halide in r²SCAN+rVV10 is typically 25 to 35% too narrow, by our tests."], "structure": {"cell": {"a": 6.932, "c": 12.756}, "sites": [["Li", "2c", "1/3", "2/3", 0.25], ["Ca", "2b", 0, 0, 0], ["Y", "2d", "2/3", "1/3", 0.25], ["Br", "12i", 0.0074, 0.3499, 0.127]], "relaxed_in": "r²SCAN+rVV10", "before_relaxation": {"source": "a calculated one from the Alexandria database", "space_group": "P-31c", "cell": {"a": 7.051, "c": 12.955}, "sites": [["Li", "2c", "1/3", "2/3", 0.25], ["Ca", "2b", 0, 0, 0], ["Y", "2d", "2/3", "1/3", 0.25], ["Br", "12i", 0.0042, 0.3475, 0.1282]]}}, "values": {"formation_energy_eV_per_atom": -2.091, "energy_above_hull_meV_per_atom": 9, "cohesive_energy_eV_per_atom": 3.99, "band_gap_eV": 4.44, "gap_is_direct": false, "least_direct_gap_eV": 4.57, "density_g_per_cm3": 3.85, "volume_Å3_per_atom": 29.49, "magnetic_order": "none", "dimensions_of_bonding": 3, "is_polar": false, "nearest_neighbours_Å": {"Li–Br": 2.73, "Y–Br": 2.79, "Ca–Br": 2.9}, "neighbours": {"Li": "6 Br at 2.73 Å [LiBr₆ octahedron]", "Ca": "6 Br at 2.90 Å [CaBr₆ octahedron]", "Y": "6 Br at 2.79 Å [YBr₆ octahedron]", "Br": "1 Li at 2.73 Å, 1 Y at 2.79 Å and 1 Ca at 2.90 Å"}, "lowest_mixture_of_other_formulas": [{"formula": "YBr3", "space_group": "R-3", "share_of_atoms": 0.444, "formation_energy_eV_per_atom": -2.132, "structure_is_by_analogy": true}, {"formula": "CaBr2", "space_group": "R-3m", "share_of_atoms": 0.333, "formation_energy_eV_per_atom": -2.298, "structure_is_from": "Alexandria"}, {"formula": "LiBr", "space_group": "Fm-3m", "share_of_atoms": 0.222, "formation_energy_eV_per_atom": -1.736, "structure_is_from": "the Materials Project"}], "energy_above_that_mixture_meV_per_atom": 9}, "notes_on_the_results": {"notes": ["Through its 6 Br, Li shares edges with 3 Y, and corners with 6 Ca. Through its 6 Br, Ca shares corners with 6 Li and 6 Y. Through its 6 Br, Y shares edges with 3 Li, and corners with 6 Ca.", "The CaBr₂ in the mixture lies 7 meV per atom below a measured form, which is in space group Pnnm (COD 4031227).", "No moments survive from a start with parallel spins.", "The band gap is indirect, from Γ to M. The least direct gap lies at M."], "on_the_method": {"known_error": "On compounds with a large volume per atom in our tests, it missed measured formation enthalpies by 0.06 eV per atom and volumes by 1.7% on average. Its competing phases and elements may have used any of our builds. Put on one zero, their energies agreed within 0.13 meV per atom in nine of ten, but about one magnetic run in fifty ended in another state."}}, "run_times": {"relaxation_and_ground_state": ["The learned potential PET-MAD, first guess at the structure, which DFT may not use (18 atoms): 10 s on 4 vCPUs (Intel Xeon).", "r²SCAN+rVV10 single point, 2 runs (18 atoms): 17 s (75 k-points) and 25 s (32 k-points, spin-polarised) on 4 vCPUs (Intel Xeon).", "r²SCAN+rVV10 relaxation (18 atoms, 32 k-points, 5 steps): 8 s on 16 vCPUs (AMD EPYC).", "r²SCAN+rVV10 single point with band energies (18 atoms, 32 k-points, bands at 25 k-points): 8 s on 16 vCPUs (Intel Xeon).", "r²SCAN+rVV10 single point with band energies (18 atoms, 32 k-points, bands at 9 k-points): 17 s on 4 vCPUs (Intel Xeon).", "Together these used 8.9 vCPU-minutes."]}}